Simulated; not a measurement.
{"title": "First ligand exchange, on TiN(111), with a full layer of NH in the places of the next N: Hf(NMe₂)₄ binds at N–H and loses NMe₂ as HNMe₂", "sort": "first ligand exchange", "process": "Steps of this sort occur in a precursor's half-cycle of atomic layer deposition. These molecules and this surface are one of many combinations that were calculated for comparison, and need not be a working process.", "equation": "N–H* + Hf(NMe₂)₄ → N–Hf(NMe₂)₃* + HNMe₂", "notation": "A star marks what is bound to the surface. NMe₂ is dimethylamido.", "surface": "TiN(111), with a full layer of NH in the places of the next N", "molecules": ["Hf(NMe₂)₄, tetrakis(dimethylamido)hafnium (TDMAH)", "HNMe₂, dimethylamine"], "series": [{"series": "on several surfaces: Hf(NMe₂)₄ binds at X–H and loses NMe₂ as HNMe₂", "what_changes": "the surface", "here": "TiN(111), with a full layer of NH in the places of the next N"}, {"series": "on TiN(111), with a full layer of NH in the places of the next N: M(NMe₂)₄ binds at N–H and loses NMe₂ as HNMe₂", "what_changes": "the central atom M", "here": "Hf"}, {"series": "on TiN(111), with a full layer of NH in the places of the next N: HfL₄ binds at N–H and loses L as HL", "what_changes": "the ligand L", "here": "NMe₂"}], "method": {"slab": "The slab was cut from the bulk crystal, with 7 atomic layers, of which 4 are Ti. The lowest 3 are held at the bulk's places. A held layer of O covers its back. The cell has r²SCAN+rVV10's own lattice constants. The full, ordered layer is an idealised ending. For this record DFT relaxed all but the 48 held atoms of the slab's 120 (Ti₄₈N₄₈H₁₂O₁₂), in a periodic cell of 10.35 by 10.35 Å at 120° (0.93 nm²) that is 30 Å high.", "dft": "Plane-wave PAW DFT in our DFT code, with a cutoff of 540 eV (around which the plane waves fade out), a 3×3 mesh of k-points shifted from Γ by 0.5 and 0.5 of a step, Gaussian smearing of 0.2 eV and a dipole correction. Each gas is one molecule in a box, at the same cutoff. Structures were converged on r²SCAN+rVV10's own forces, to 0.03 eV/Å unless a doubt says otherwise, by our optimiser, in which a learned potential only chooses the next point. Each energy is then a single point with a search for lower electronic states, magnetic ones included. The values in rev-vdW-DF2 and RPBE are such single points on r²SCAN+rVV10's structures, and not those methods' own minima or saddles. RPBE has no dispersion term, so can put a state that dispersion binds, as it does a large adsorbed molecule, far too high.", "search": "Paths were searched with the potential PET-MAD (PET-MAD-S 1.6, learned from r²SCAN without spin), with D3(BJ) added. From 8 choices of reacting atoms it relaxed 224 poses with the bonds half made, tried to climb from 32 of them to saddles, and drove the bonds from 20 other starts, and found 41 paths, repeats included. The choices were of these sorts: at an NH bonded to three Ti, with that group's own hydrogen; at an NH bonded to three Ti, with the proton of a neighbour, an NH bonded to three Ti; at an NH bonded to three Ti, with that group's own hydrogen, from a start that also touches an NH bonded to three Ti. A second learned potential made 190 further searches for saddles and relaxed 200 poses of the adsorbed gas. 4 of the lowest paths were then tried in DFT. The record gives one that runs downhill from the gas if there is one, and otherwise the lowest, preferring those without side reactions. Each saddle has a negative curvature in DFT, and was followed down on both sides. A lower path, or another reaction altogether, may exist. Any barrier between the gas and the path's start wasn't searched for in DFT.", "zero_point_terms": "They are harmonic, from the vibrations of 16 atoms at and around the reacting bonds, with all the others held. Each is for r²SCAN+rVV10's own states, and needn't suit a method whose value is between others. None is given for a value whose free molecule isn't wholly among those atoms.", "warnings": "The optimiser's points go through the program's interface for dynamics, which can warn of a trajectory's energy whenever the search jumps to an unrelated structure. A real change of electronic state at a given structure shows against its single point, and is then listed as a doubt."}, "known_errors": ["This sort of step missed our check against measurements. Against 4 measured apparent activation energies, of silanes with silica's OH and of water with Al–CH₃, with zero-point terms added, r²SCAN+rVV10 was off by 0.27 eV on average (31% of their mean size), and too low in 2. On the same structures the error was 0.26 eV (30%) in HSE06-D3(BJ), 0.28 eV (33%) in rev-vdW-DF2, 0.48 eV (56%) in RPBE. Of 5 differences over 0.3 eV between those cases, r²SCAN+rVV10 had the right sign in 3, and was off by 0.45 eV (55%) on average. One reference was measured in supercritical CO₂, and one is our slope through two measured rates. No barrier of a metal precursor, or on a nitride, was checked. As a rough test of energies, one molecule's ligand exchanges in r²SCAN+rVV10 released this share of a whole cycle's measured heat, which includes the film's condensation: 72% for Al₂O₃.", "In 97 random steps of this kind, searched with one potential, a second search with twice the tries found a path more than 0.1 eV lower, or one with no barrier, in 16, where barriers averaged 0.9 eV. Three slower ones hadn't ended, and neither search can find a mechanism that wasn't among its routes.", "On our structures, mostly of non-metals, VASP's single points repeated 133 of r²SCAN+rVV10's barriers to 0.008 eV on average (1% of their mean size), and 159 reaction energies to 0.012 eV (1%). A finer k-mesh moved such values by under 0.01 eV on average (under 1%), and by 0.17 eV at most.", "Energies are electronic ones, extrapolated to no smearing, with no zero-point, thermal or entropy terms and no spin–orbit coupling. They hold for this slab and coverage, and the slab's size wasn't varied for this case."], "doubts": ["Some of these results are doubtful; see the notes after them."], "reacting_bonds": {"site_and_mechanism": "at an NH bonded to three Ti, with the proton of a neighbour, an NH bonded to three Ti", "bonds_to_form": ["H104–N132", "Hf121–N97"], "bonds_to_break": ["N103–H104"], "pairs_that_the_search_drew_together": ["H98–N103"], "bonds_free_to_break_or_stay": ["Hf121–N132", "N97–H98"]}, "outcome": "One saddle was found on the path.", "values": [{"quantity": "barrier", "definition": "The energy of the saddle less that of the path's start.", "eV": {"r²SCAN+rVV10": 0.69, "rev-vdW-DF2": 0.79, "RPBE": 1.86}, "agreement": "The slab's 2 methods with dispersion span 0.10 eV, or 14% of r²SCAN+rVV10's value.", "zero_point_term_to_add_eV": {"r²SCAN+rVV10": -0.11}}, {"quantity": "saddle's energy from the gas", "definition": "The energy of the saddle less that of the reactants apart. It's negative where the saddle lies below the gas's level.", "eV": {"r²SCAN+rVV10": -0.24, "rev-vdW-DF2": 0.02, "RPBE": 2.65}, "agreement": "The slab's 2 methods with dispersion lie on both sides of zero, and span 0.26 eV, or 108% of r²SCAN+rVV10's value. RPBE, without dispersion, has the opposite sign to r²SCAN+rVV10."}, {"quantity": "reverse barrier", "definition": "The energy of the saddle less that of the path's end.", "eV": {"r²SCAN+rVV10": 0.05, "rev-vdW-DF2": 0.04, "RPBE": 0.07}, "agreement": "The slab's 2 methods with dispersion span 0.01 eV.", "zero_point_term_to_add_eV": {"r²SCAN+rVV10": -0.12}}, {"quantity": "largest rise", "definition": "Each method's own largest rise from one state to a later one, between the reactants and the products, among the states that it calculated. In r²SCAN+rVV10 it's from the path's start to the saddle.", "eV": {"r²SCAN+rVV10": 0.69, "rev-vdW-DF2": 0.79, "RPBE": 2.65}, "agreement": "The slab's 2 methods with dispersion span 0.10 eV, or 14% of r²SCAN+rVV10's value.", "zero_point_term_to_add_eV": {"r²SCAN+rVV10": -0.11}}, {"quantity": "adsorption energy", "definition": "The energy of the path's start less that of the reactants apart. It's negative where the gas binds, before it reacts. Only places near the reacting sites were searched.", "eV": {"r²SCAN+rVV10": -0.93, "rev-vdW-DF2": -0.77, "RPBE": 0.79}, "agreement": "The slab's 2 methods with dispersion agree on the sign, and span 0.16 eV, or 17% of r²SCAN+rVV10's value. RPBE, without dispersion, has the opposite sign to r²SCAN+rVV10."}, {"quantity": "reaction energy", "definition": "The energy of the products apart less that of the reactants apart. It's negative where the step releases energy. The surface after was relaxed from this path's end, and may not be in its lowest form.", "eV": {"r²SCAN+rVV10": -0.92, "rev-vdW-DF2": -0.67, "RPBE": 1.15}, "agreement": "The slab's 2 methods with dispersion agree on the sign, and span 0.25 eV, or 27% of r²SCAN+rVV10's value. RPBE, without dispersion, has the opposite sign to r²SCAN+rVV10."}, {"quantity": "reaction energy to the lowest product found", "definition": "The same equation's energy, to the lowest product of a separate search over sites and conformers, which a learned potential proposed and DFT relaxed. No path to that product was calculated. This case's series take this value. Its route or site, before it relaxed: at an NH bonded to three Ti, with that group's own hydrogen. In it N97 is bonded to Ti82, Ti79, Ti83 and Hf121; Hf121 is bonded to N123, N141, N150, N97, N93 and N99.", "eV": {"r²SCAN+rVV10": -1.5, "rev-vdW-DF2": -1.24, "RPBE": 0.61}, "agreement": "The slab's 2 methods with dispersion agree on the sign, and span 0.26 eV, or 17% of r²SCAN+rVV10's value. RPBE, without dispersion, has the opposite sign to r²SCAN+rVV10."}, {"quantity": "reaction energy before anything leaves", "definition": "The energy of the path's end less that of the reactants apart.", "eV": {"r²SCAN+rVV10": -0.29, "rev-vdW-DF2": -0.02, "RPBE": 2.58}, "agreement": "The slab's 2 methods with dispersion agree on the sign, and span 0.27 eV, or 93% of r²SCAN+rVV10's value. RPBE, without dispersion, has the opposite sign to r²SCAN+rVV10."}, {"quantity": "desorption energy of what leaves", "definition": "The energy of the products apart less that of the path's end. It includes the surface's relaxation afterwards, and no barrier to it was searched for.", "eV": {"r²SCAN+rVV10": -0.64, "rev-vdW-DF2": -0.65, "RPBE": -1.43}, "agreement": "The slab's 2 methods with dispersion agree on the sign, and span 0.01 eV, or 2% of r²SCAN+rVV10's value. RPBE, without dispersion, has the same sign as r²SCAN+rVV10."}], "rate_constants": {"about": "log₁₀ of rates in s⁻¹ over one saddle at one site, by harmonic transition-state theory. Each takes its method's energies, and r²SCAN+rVV10's quantum vibrations of the atoms that the zero-point terms cover, with those under 50 cm⁻¹ raised to that. The spread is that of the methods with dispersion. It isn't the whole error, since tunnelling, other paths, anharmonic motion and the other atoms' entropy are left out. None is given where a barrier is too low for the theory, or from a molecule that the method binds by under 3kT. They haven't been checked against measurements, and aren't rates of growth or etching.", "tables": [{"of": "From the path's start over the saddle. The molecule can desorb instead, so this doesn't rank gases by how readily they react.", "rates": [{"celsius": 100, "log10_per_second": {"r²SCAN+rVV10": 5.0, "rev-vdW-DF2": 3.6, "RPBE": null}, "spread_in_decades": 1.4}, {"celsius": 200, "log10_per_second": {"r²SCAN+rVV10": 6.7, "rev-vdW-DF2": 5.6, "RPBE": null}, "spread_in_decades": 1.1}, {"celsius": 300, "log10_per_second": {"r²SCAN+rVV10": 7.7, "rev-vdW-DF2": 6.8, "RPBE": null}, "spread_in_decades": 0.9}, {"celsius": 400, "log10_per_second": {"r²SCAN+rVV10": 8.5, "rev-vdW-DF2": 7.7, "RPBE": null}, "spread_in_decades": 0.8}]}]}, "states": {"about": "All of these are r²SCAN+rVV10's, unless a key names another method. An atom's number is its place in the cell, and a bonded neighbour is any atom within about 1.3 times the sum of the covalent radii, which at a saddle can be a mere contact. Energies count from the surface before the step, with any arriving gas far away. An imaginary wavenumber is from DFT's curvature along a direction that the optimiser's model gave, so its size is a lower limit. Stiff vibrations are the harmonic ones above 1300 cm⁻¹, of the atoms around the reacting bonds alone. Where a molecule has no bound empty level, its LUMO is a state of its box. The dipole is the whole cell's, and is positive where its positive end is on top.", "in_order": [{"state": "the surface before the step", "is": "a minimum", "lengths_Å": {"N103–H104": 1.01, "H98–N103": 3.16, "N97–H98": 1.01}, "stiff_vibrations_per_cm": [3509, 3510], "bonded_neighbours_Å": {"N97": "H98 1.01, Ti82 2.03, Ti79 2.03, Ti83 2.03", "H98": "N97 1.01", "N103": "H104 1.01, Ti82 2.03, Ti84 2.03, Ti73 2.03", "H104": "N103 1.01"}, "bader_charges_e": {"N97": -1.45, "H98": 0.35, "N103": -1.45, "H104": 0.35}, "work_function_eV": 2.49, "dipole_e_Å": 1.76}, {"state": "the arriving gas", "is": "a molecule of HfC₈H₂₄N₄", "lengths_Å": {"Hf121–N132": 2.04}, "bonded_neighbours_Å": {"Hf121": "N123 2.03, N141 2.03, N150 2.04, N132 2.04", "N132": "C131 1.44, C133 1.45, Hf121 2.04"}, "bader_charges_e": {"Hf121": 2.4, "N132": -1.27}, "homo_lumo_gap_eV": {"r²SCAN+rVV10": 4.44}}, {"state": "the path's start", "is": "a minimum", "energy_eV": -0.93, "lengths_Å": {"H104–N132": 3.6, "Hf121–N97": 4.37, "N103–H104": 1.01, "H98–N103": 3.24, "Hf121–N132": 2.03, "N97–H98": 1.02}, "stiff_vibrations_per_cm": [3470, 3511], "bonded_neighbours_Å": {"N97": "H98 1.02, Ti82 2.02, Ti83 2.03, Ti79 2.03", "H98": "N97 1.02", "N103": "H104 1.01, Ti82 2.03, Ti84 2.03, Ti73 2.03", "H104": "N103 1.01", "Hf121": "N123 2.03, N132 2.03, N141 2.04, N150 2.05", "N132": "C133 1.45, C131 1.45, Hf121 2.03"}, "bader_charges_e": {"N97": -1.46, "H98": 0.38, "N103": -1.45, "H104": 0.35, "Hf121": 2.4, "N132": -1.27, "sum over the atoms from the gas": 0.01}, "work_function_eV": 2.51, "dipole_e_Å": 1.75}, {"state": "the saddle", "is": "a saddle", "energy_eV": -0.24, "lengths_Å": {"H104–N132": 1.27, "Hf121–N97": 2.4, "N103–H104": 1.27, "H98–N103": 3.69, "Hf121–N132": 2.21, "N97–H98": 1.04}, "angles_deg": {"N103–H104–N132": 175, "Hf121–N132–H104": 107, "N132–Hf121–N97": 89, "H98–N97–Hf121": 77}, "imaginary_wavenumber_per_cm": 728, "stiff_vibrations_per_cm": [1364, 1455, 3193], "bonded_neighbours_Å": {"N97": "H98 1.04, Ti82 2.10, Ti79 2.16, Ti83 2.29, Hf121 2.40", "H98": "N97 1.04, Ti83 2.13", "N103": "H104 1.27, Ti84 1.95, Ti73 1.96, Ti82 1.97", "H104": "N132 1.27, N103 1.27", "Hf121": "N141 2.07, N123 2.07, N150 2.11, N132 2.21, N97 2.40", "N132": "H104 1.27, C133 1.47, C131 1.47, Hf121 2.21"}, "bader_charges_e": {"N97": -1.6, "H98": 0.36, "N103": -1.5, "H104": 0.49, "Hf121": 2.46, "N132": -1.18}, "work_function_eV": 2.81, "dipole_e_Å": 1.59, "other_bonds_since_the_reactants": "Ti83–H98 formed"}, {"state": "the path's end", "is": "a minimum", "energy_eV": -0.29, "lengths_Å": {"H104–N132": 1.09, "Hf121–N97": 2.33, "N103–H104": 1.52, "H98–N103": 3.71, "Hf121–N132": 2.27, "N97–H98": 1.04}, "stiff_vibrations_per_cm": [1342, 1559, 2175, 3163], "bonded_neighbours_Å": {"N97": "H98 1.04, Ti82 2.14, Ti79 2.18, Ti83 2.33, Hf121 2.33", "H98": "N97 1.04, Ti83 2.10", "N103": "Ti84 1.93, Ti73 1.93, Ti82 1.94", "H104": "N132 1.09", "Hf121": "N141 2.06, N123 2.06, N150 2.12, N132 2.27, N97 2.33", "N132": "H104 1.09, C133 1.47, C131 1.48, Hf121 2.27"}, "bader_charges_e": {"N97": -1.6, "H98": 0.35, "N103": -1.47, "H104": 0.49, "Hf121": 2.47, "N132": -1.18}, "work_function_eV": 2.6, "dipole_e_Å": 1.7, "other_bonds_since_the_reactants": "Ti83–H98 formed"}, {"state": "the surface after the step", "is": "a minimum", "lengths_Å": {"Hf121–N97": 2.38, "H98–N103": 3.23, "N97–H98": 1.02}, "stiff_vibrations_per_cm": [3431], "bonded_neighbours_Å": {"N97": "H98 1.02, Ti82 2.05, Ti79 2.08, Ti83 2.17, Hf121 2.38", "H98": "N97 1.02", "N103": "Ti82 1.89, Ti73 1.90, Ti84 1.92", "Hf121": "N150 2.08, N141 2.11, N123 2.11, N91 2.31, N95 2.34, N97 2.38"}, "bader_charges_e": {"N97": -1.56, "H98": 0.37, "N103": -1.39, "Hf121": 2.5}, "work_function_eV": 3.5, "dipole_e_Å": 1.24, "other_bonds_since_the_reactants": "N91–Hf121 and N95–Hf121 formed"}, {"state": "the leaving gas", "is": "a molecule of C₂H₇N", "lengths_Å": {"H104–N132": 1.01}, "stiff_vibrations_per_cm": [1477, 3517], "bonded_neighbours_Å": {"H104": "N132 1.01", "N132": "H104 1.01, C131 1.45, C133 1.45"}, "bader_charges_e": {"H104": 0.34, "N132": -1.03}, "homo_lumo_gap_eV": {"r²SCAN+rVV10": 5.15}}]}, "structures": {"about": "Positions in Å of the reacting groups and the atoms that hold them, with the vacuum along +z. The slab is periodic in its plane, so two bonded atoms may be printed a cell apart. The minima and saddles are r²SCAN+rVV10's.", "the path's start": "Ti73 6.03 7.47 14.28; Ti79 0.86 7.46 14.28; Ti82 3.45 5.98 14.29; Ti83 3.45 8.96 14.30; Ti84 6.04 4.48 14.28; N97 2.58 7.46 15.36; H98 2.49 7.46 16.37; N103 5.18 5.98 15.35; H104 5.17 5.98 16.37; Hf121 1.74 5.90 19.35; C122 -1.27 6.49 18.44; N123 -0.19 5.60 18.80; C124 -0.69 4.27 19.13; H125 -1.86 6.08 17.61; H126 -1.95 6.67 19.28; H127 -0.87 7.45 18.10; H128 -1.46 4.31 19.91; H129 0.11 3.63 19.52; H130 -1.12 3.77 18.25; C131 4.46 4.75 19.10; N132 3.06 4.44 18.85; C133 2.89 3.04 18.49; H134 5.07 4.64 18.19; H135 4.58 5.78 19.45; H136 4.89 4.09 19.87; H137 3.17 2.38 19.32; H138 3.52 2.78 17.63; H139 1.86 2.84 18.21; C140 3.65 8.31 18.46; N141 2.36 7.78 18.84; C142 1.49 8.83 19.33; H143 4.28 7.54 18.01; H144 4.19 8.75 19.32; H145 3.54 9.10 17.70; H146 0.56 8.41 19.74; H147 1.96 9.42 20.13; H148 1.20 9.52 18.52; C149 0.48 6.34 22.13; N150 1.62 5.85 21.39; C151 2.67 5.41 22.29; H152 -0.33 6.63 21.45; H153 0.07 5.58 22.81; H154 0.73 7.22 22.75; H155 3.53 5.05 21.73; H156 3.02 6.23 22.94; H157 2.34 4.60 22.94", "the saddle": "Ti73 6.02 7.45 14.34; Ti79 0.84 7.45 14.30; Ti82 3.45 6.00 14.37; Ti83 3.48 8.98 14.21; Ti84 6.01 4.52 14.34; N97 2.55 7.43 15.62; H98 2.47 8.40 15.99; N103 5.17 5.98 15.32; H104 4.83 6.10 16.54; Hf121 2.61 7.12 17.99; C122 -0.48 6.61 18.30; N123 0.85 6.04 18.16; C124 0.90 4.74 18.79; H125 -1.24 5.93 17.87; H126 -0.75 6.79 19.35; H127 -0.57 7.54 17.74; H128 0.66 4.78 19.86; H129 1.90 4.30 18.71; H130 0.19 4.04 18.31; C131 5.78 6.91 18.24; N132 4.59 6.17 17.79; C133 4.66 4.76 18.17; H134 6.67 6.29 18.13; H135 5.92 7.78 17.59; H136 5.71 7.25 19.27; H137 4.44 4.58 19.23; H138 5.66 4.36 17.95; H139 3.95 4.19 17.56; C140 3.59 9.85 18.66; N141 2.39 9.17 18.21; C142 1.22 9.95 18.51; H143 4.48 9.24 18.50; H144 3.55 10.07 19.74; H145 3.75 10.80 18.12; H146 0.30 9.40 18.31; H147 1.20 10.25 19.57; H148 1.19 10.88 17.92; C149 1.87 7.45 20.82; N150 2.98 6.90 20.05; C151 3.95 6.42 21.00; H152 1.08 7.83 20.17; H153 1.42 6.70 21.48; H154 2.20 8.29 21.46; H155 4.83 5.99 20.52; H156 4.31 7.23 21.66; H157 3.53 5.64 21.66", "the path's end": "Ti73 6.01 7.44 14.35; Ti79 0.83 7.45 14.30; Ti82 3.46 5.99 14.38; Ti83 3.48 8.98 14.21; Ti84 6.01 4.52 14.34; N97 2.54 7.43 15.66; H98 2.46 8.42 15.96; N103 5.18 5.98 15.29; H104 4.73 6.14 16.74; Hf121 2.49 7.17 17.98; C122 -0.59 6.66 18.27; N123 0.74 6.10 18.17; C124 0.79 4.79 18.80; H125 -1.34 5.97 17.83; H126 -0.89 6.85 19.31; H127 -0.67 7.59 17.70; H128 0.53 4.84 19.87; H129 1.79 4.36 18.73; H130 0.09 4.10 18.31; C131 5.70 6.96 18.30; N132 4.53 6.19 17.81; C133 4.58 4.77 18.22; H134 6.59 6.33 18.31; H135 5.89 7.77 17.59; H136 5.54 7.37 19.29; H137 4.26 4.63 19.25; H138 5.59 4.38 18.09; H139 3.93 4.20 17.55; C140 3.48 9.88 18.66; N141 2.27 9.20 18.23; C142 1.11 10.00 18.54; H143 4.37 9.27 18.46; H144 3.47 10.08 19.75; H145 3.62 10.84 18.14; H146 0.18 9.45 18.34; H147 1.09 10.29 19.60; H148 1.08 10.92 17.94; C149 1.80 7.47 20.80; N150 2.91 6.92 20.04; C151 3.88 6.44 21.00; H152 1.00 7.84 20.16; H153 1.36 6.72 21.48; H154 2.12 8.31 21.44; H155 4.77 6.01 20.53; H156 4.23 7.25 21.66; H157 3.46 5.66 21.65"}, "notes_on_the_results": {"doubts": ["What leaves is still bonded at the path's end (Hf121–N132), yet its leaving costs little or nothing. The surface's rearrangement afterwards probably hides that cost, so the desorption energy and the largest rise may be far too low.", "In the saddle the molecule comes within 2.5 Å of its periodic image, so the values are those of a crowded layer."]}, "run_times": ["search for the step's paths with the learned potential PET-MAD and D3(BJ) (157 atoms): 6,191 s on 16 vCPUs (AMD EPYC).", "first guesses at the step's saddles with the learned potential PET-MAD and D3(BJ) (157 atoms): 978 s on 16 vCPUs (AMD EPYC).", "searches for saddles and their ends with a learned potential, and not DFT, 3 runs (157 atoms): 41 to 233 s each on one shared H100.", "turning groups about their bonds, with no energies: 3 s on 4 vCPUs (AMD EPYC).", "relaxations with a learned potential, and not DFT, 2 runs (147 to 157 atoms): 34 to 47 s each on one shared H100.", "checks of the proposed structures with the learned potential PET-MAD and D3(BJ), 2 runs (157 atoms): 94 to 1,053 s each on 8 vCPUs (AMD EPYC, Intel Xeon).", "r²SCAN+rVV10 relaxation in our DFT code, with the learned potential PET-MAD choosing the steps, 10 runs (120 to 157 atoms): 210 to 1,816 s each on 16 vCPUs (AMD EPYC, Intel Xeon).", "r²SCAN+rVV10 single point in our DFT code, with a search for lower electronic states, 13 runs (120 to 157 atoms): 828 to 1,175 s each on 16 vCPUs (AMD EPYC, Intel Xeon).", "r²SCAN+rVV10 relaxation of a molecule in our DFT code, with the learned potential PET-MAD choosing the steps (37 atoms): 97 s on 16 vCPUs (AMD EPYC).", "r²SCAN+rVV10 single point of a molecule in our DFT code, with a search for lower electronic states (37 atoms): 53 s on 16 vCPUs (AMD EPYC).", "r²SCAN+rVV10 search for saddles and their ends in our DFT code, with the learned potential PET-MAD choosing the steps (157 atoms): 8,347 s on 16 vCPUs (AMD EPYC).", "search for the lowest product with the learned potential PET-MAD and D3(BJ) (157 atoms): 1,299 s on 16 vCPUs (AMD EPYC).", "r²SCAN+rVV10 relaxation of a molecule in our DFT code, with the learned potential PET-MAD choosing the steps, 2 runs (10 atoms): 21 to 41 s each on 8 vCPUs (AMD EPYC, Intel Xeon).", "r²SCAN+rVV10 single point of a molecule in our DFT code, with a search for lower electronic states, 2 runs (10 atoms): 19 to 30 s each on 8 vCPUs (AMD EPYC).", "rev-vdW-DF2 single point in our DFT code, with a search for lower electronic states, 2 runs (120 to 147 atoms): 381 to 562 s each on 16 vCPUs (AMD EPYC).", "RPBE single point in our DFT code, with a search for lower electronic states, 2 runs (120 to 147 atoms): 455 to 488 s each on 16 vCPUs (AMD EPYC).", "rev-vdW-DF2 single point of a molecule in our DFT code, with a search for lower electronic states (37 atoms): 39 s on 16 vCPUs (AMD EPYC).", "RPBE single point of a molecule in our DFT code, with a search for lower electronic states (37 atoms): 22 s on 16 vCPUs (AMD EPYC).", "rev-vdW-DF2 single point of a molecule in our DFT code, with a search for lower electronic states (10 atoms): 15 s on 8 vCPUs (AMD EPYC).", "RPBE single point of a molecule in our DFT code, with a search for lower electronic states (10 atoms): 8 s on 8 vCPUs (AMD EPYC).", "rev-vdW-DF2 single points on 4 structures in our DFT code, with a search for lower electronic states (157 atoms): 2,149 s on 16 vCPUs (AMD EPYC).", "RPBE single points on 4 structures in our DFT code, with a search for lower electronic states (157 atoms): 2,183 s on 16 vCPUs (AMD EPYC).", "r²SCAN+rVV10 force constants by finite differences in our DFT code, 6 runs (37 to 157 atoms): 436 to 6,412 s each on 16 vCPUs (AMD EPYC, Intel Xeon).", "r²SCAN+rVV10 force constants by finite differences in our DFT code (10 atoms): 69 s on 8 vCPUs (AMD EPYC)."]}